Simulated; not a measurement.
{"formula": "BaNbRhAs2", "space_group": "I-4m2", "property": "band gap", "method": {"name": "HSE06, without phonons or spin–orbit coupling", "program": "dft", "known_error": "In our tests HSE06 closed several narrow gaps, of up to 0.3 eV, and an optical one of 0.75 eV. A zero can also be false where the real crystal has a lower symmetry."}, "structure": {"cell": {"a": 4.099, "c": 13.585}, "sites": [["Ba", "2a", 0, 0, 0], ["Nb", "2c", 0, 0.5, 0.25], ["Rh", "2d", 0, 0.5, 0.75], ["As", "4e", 0, 0, 0.3618]], "relaxed_in": "r²SCAN", "starting_structure": "a calculated one from the Alexandria database"}, "values": {"band_gap_eV": 0.0}, "ground_state": {"method": "r²SCAN", "program": "dft", "energy_above_hull_meV_per_atom": 25, "band_gap_eV": 0.0, "magnetic_order": "none"}, "run_times": {"this_property": ["HSE06 single point with band energies (5 atoms, 147 k-points, bands at 10 k-points): 31 s on 16 vCPUs (AMD EPYC)."]}}